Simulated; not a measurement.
{"formula": "AsP3", "space_group": "Cm", "property": "Seebeck coefficient against doping and temperature", "of": {"carriers": "holes"}, "method": {"name": "Boltzmann equation at a constant relaxation time, on r²SCAN's bands with spin–orbit coupling and without rVV10", "program": "The DFT code and BoltzTraP2 26.3.1", "known_error": "In our tests on 18 doped crystals with gaps under 1 eV in r²SCAN, it missed 76 measured coefficients by 24 μV/K in the median, and nine in ten by under 100."}, "notes": ["BoltzTraP2 interpolated the bands from 637 k-points that symmetry leaves distinct, and misses further points near the edges by about 1 meV.", "The undoped values hang on the gap, and the coefficient above all on the assumption that electrons and holes have the same relaxation time.", "Each mass is that of one parabolic band with as many holes and the same conductivity or Seebeck coefficient. Those are of the holes alone, and count the undoped crystal's own among them.", "The values without an axis are for grains of all orientations side by side. In so low a symmetry the axes are the conductivity's principal ones, which are found anew at each doping and temperature.", "While one sign of carrier conducts, the coefficient depends on how the relaxation time changes with energy, and not on its length. The second set of values has scattering in proportion to the density of states, which in doped crystals missed measurements by more, nearly always falling short, and sometimes had the wrong sign.", "The highest power factor is sought among the dopings of 10¹⁷ to 10²¹ per cm³ that give the coefficient the carriers' own sign, and leave the Fermi level within 0.5 eV of the gap.", "Doping only moves the Fermi level in the static crystal's bands, which is crude at 10²¹ per cm³. Phonon drag and polarons are left out, and whether the crystal can be so doped or so heated isn't calculated."], "caution": "Some of these results are doubtful; see the notes after them.", "structure": {"cell": {"a": 10.968, "b": 3.35, "c": 5.804, "beta": 121.92}, "sites": [["As", "2a", 0, 0, 0], ["P", "2a", 0.1423, 0, 0.8021], ["P", "2a", 0.5143, 0, 0.5098], ["P", "2a", 0.6437, 0, 0.3128]], "relaxed_in": "r²SCAN+rVV10", "starting_structure": "a calculated one from the Alexandria database"}, "values": {"net_doping_per_cm3": [1e+18, 1e+19, 1e+20, 1e+21], "seebeck_coefficient_microvolt_per_K": {"300 K": [18, 291, 131, 25], "600 K": [-108, -37, 170, 50], "900 K": [-104, -85, 79, 72]}, "seebeck_coefficient_with_scattering_by_density_of_states_microvolt_per_K": {"300 K": [-53, 252, 111, 17], "600 K": [-57, -2, 149, 35], "900 K": [-27, -12, 98, 52]}, "seebeck_coefficient_by_axis_microvolt_per_K": {"best conducting": {"300 K": [327, 307, 127, 22], "600 K": [161, 200, 184, 43], "900 K": [126, 138, 180, 65]}, "second": {"300 K": [-373, 191, 156, 34], "600 K": [-300, -278, 107, 66], "900 K": [-264, -259, -124, 93]}, "third": {"300 K": [-362, 202, 153, 34], "600 K": [-297, -274, 111, 67], "900 K": [-253, -247, -110, 93]}}, "conductivity_over_relaxation_time_1e18_per_ohm_m_s": {"300 K": [0.18, 0.57, 5.4, 47], "600 K": [2.4, 2.4, 5.5, 47], "900 K": [7.2, 7.1, 7.9, 47]}, "conductivity_over_relaxation_time_by_axis_1e18_per_ohm_m_s": {"best conducting": {"300 K": [0.3, 1.5, 14, 100], "600 K": [3.0, 3.5, 13, 100], "900 K": [8.7, 9.1, 16, 100]}, "second": {"300 K": [0.13, 0.12, 1.2, 19], "600 K": [2.2, 1.8, 1.6, 19], "900 K": [6.8, 6.3, 4.2, 19]}, "third": {"300 K": [0.11, 0.12, 1.1, 18], "600 K": [2.1, 1.7, 1.6, 19], "900 K": [6.2, 5.8, 3.9, 19]}}, "undoped_seebeck_coefficient_microvolt_per_K": {"300 K": -144, "600 K": -115, "900 K": -106}, "undoped_seebeck_coefficient_with_scattering_by_density_of_states_microvolt_per_K": {"300 K": -173, "600 K": -63, "900 K": -28}, "undoped_seebeck_coefficient_by_axis_microvolt_per_K": {"best conducting": {"300 K": 238, "600 K": 155, "900 K": 124}, "second": {"300 K": -414, "600 K": -301, "900 K": -264}, "third": {"300 K": -410, "600 K": -299, "900 K": -253}}, "undoped_conductivity_over_relaxation_time_1e18_per_ohm_m_s": {"300 K": 0.19, "600 K": 2.5, "900 K": 7.3}, "undoped_conductivity_over_relaxation_time_by_axis_1e18_per_ohm_m_s": {"best conducting": {"300 K": 0.23, "600 K": 3.0, "900 K": 8.7}, "second": {"300 K": 0.17, "600 K": 2.3, "900 K": 6.8}, "third": {"300 K": 0.15, "600 K": 2.1, "900 K": 6.3}}, "undoped_carriers_of_each_sign_per_cm3": {"300 K": 1.2e+18, "600 K": 1.7e+19, "900 K": 5.2e+19}, "fermi_level_below_the_valence_band_top_eV": {"300 K": [-0.08, -0.03, 0.05, 0.35], "600 K": [-0.09, -0.07, 0.02, 0.34], "900 K": [-0.08, -0.07, 0.0, 0.33]}, "conductivity_mass_in_electron_masses": {"300 K": [0.52, 0.52, 0.53, 0.59], "600 K": [0.53, 0.53, 0.54, 0.6], "900 K": [0.55, 0.55, 0.56, 0.61]}, "seebeck_mass_in_electron_masses": {"300 K": [1.2, 1.2, 1.1, 0.83], "600 K": [1.0, 1.0, 1.0, 0.83], "900 K": [0.97, 0.97, 0.96, 0.84]}, "highest_power_factor_over_relaxation_time_1e10_W_per_m_K2_s": {"300 K": 9.3, "600 K": 20, "900 K": 29}, "doping_at_that_power_factor_per_cm3": {"300 K": 7e+19, "600 K": 2e+20, "900 K": 5e+20}, "seebeck_coefficient_at_that_power_factor_microvolt_per_K": {"300 K": 153, "600 K": 131, "900 K": 111}, "gap_of_these_bands_eV": 0.16}, "ground_state": {"method": "r²SCAN+rVV10", "program": "dft", "energy_above_hull_meV_per_atom": 61, "magnetic_order": "none"}, "notes_on_the_results": {"notes": ["The undoped crystal's own electrons and holes change the coefficient by 10 μV/K or more up to 10¹⁹ per cm³ at 300 K, up to 10²⁰ at 600 K and up to 10²⁰ at 900 K, and the second set's often at heavier doping and lower temperature too. Those values, of which some even have their sign reversed, hang on the gap, and on giving electrons and holes the same relaxation time. r²SCAN usually makes a gap too narrow. HSE06 gives these bands a gap of 0.55 eV.", "The bands have a gap of 0.16 eV, against a gap of 0.17 eV without spin–orbit coupling.", "Within 0.3 eV of their top, the valence bands have maxima at the zone-boundary point k = (1, 0, 0) (one valley). Here k is in the reciprocal axes of the conventional cell. Valleys with a barrier of under 15 meV between them count as one.", "The remaining notes are on the crystal's structure and ground state.", "In r²SCAN+rVV10, a gap as narrow as this crystal's is often half the real one, or less."]}, "run_times": {"this_property": ["r²SCAN single point, 2 runs (4 atoms): 5 s (108 k-points) and 9 s (432 k-points) on 4 vCPUs (AMD EPYC).", "r²SCAN single point with band energies, 5 runs (4 atoms, 270 k-points): from 7 s (bands at 20 k-points) to 16 s (bands at 387 k-points) on 4 vCPUs (AMD EPYC), summing to 47 s.", "r²SCAN+SOC single point with band energies, 3 runs (4 atoms, 225 k-points): from 8 s (bands at 119 k-points) to 16 s (bands at 295 k-points) on 16 vCPUs (AMD EPYC), summing to 37 s.", "BoltzTraP2, band interpolation and Boltzmann transport (4 atoms, 6 bands, 637 irreducible k-points): 9 s on 4 vCPUs (Intel Xeon).", "BoltzTraP2, band interpolation and search for valleys (4 atoms, 6 bands, 637 irreducible k-points): 7 s on 4 vCPUs (Intel Xeon).", "Together these used 15 vCPU-minutes."]}}